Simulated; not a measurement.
{"formula": "Y3PO3", "space_group": "C2/m", "property": "electric field gradients and quadrupole couplings", "method": {"name": "r²SCAN", "program": "dft", "known_error": "In our tests on 74 crystals, 83 quadrupole couplings of various elements lay typically 10% from the measured ones, and within 25% four times in five, though small ones can be far off."}, "notes": ["The gradients are for atoms at rest. Vzz is the tensor's principal value of largest size. A coupling is the size of eQVzz/h, for the isotope's tabulated quadrupole moment Q (Stone, IAEA, INDC(NDS)-0833, 2021). A site's number counts its element's sites in the structure's order.", "The remaining notes are on the crystal's structure and ground state.", "The gap in r²SCAN is typically 20 to 30% too narrow, by our tests."], "caution": "Some of these results are doubtful; see the notes after them.", "values": {"sites": {"Y1": {"Vzz_1e21_V_per_m2": 9.16, "asymmetry": 0.55}, "Y2": {"Vzz_1e21_V_per_m2": 9.09, "asymmetry": 0.55}, "Y3": {"Vzz_1e21_V_per_m2": 12.1, "asymmetry": 0.82}, "P": {"Vzz_1e21_V_per_m2": 0.95, "asymmetry": 0.4}, "O1": {"Vzz_1e21_V_per_m2": 2.17, "asymmetry": 0.26, "Vzz_axis": "along c", "isotope": "17O", "quadrupole_coupling_size_MHz": 1.34, "highest_NQR_line_MHz": 0.398}, "O2": {"Vzz_1e21_V_per_m2": 1.97, "asymmetry": 0.75, "Vzz_axis": "along a", "isotope": "17O", "quadrupole_coupling_size_MHz": 1.22, "highest_NQR_line_MHz": 0.336}, "O3": {"Vzz_1e21_V_per_m2": 0.7, "asymmetry": 0.63, "Vzz_axis": "at 73° to its shortest bond (to Y)", "isotope": "17O", "quadrupole_coupling_size_MHz": 0.432, "highest_NQR_line_MHz": 0.122}}}, "structure": {"cell": {"a": 12.798, "b": 3.699, "c": 11.544, "beta": 118.67}, "sites": [["Y", "4i", 0.1129, 0, 0.4425], ["Y", "4i", 0.1256, 0, 0.8896], ["Y", "4i", 0.3299, 0, 0.785], ["P", "4i", 0.3815, 0, 0.316], ["O", "4i", 0.0675, 0, 0.201], ["O", "4i", 0.3104, 0, 0.5883], ["O", "4i", 0.3357, 0, 0.9853]], "relaxed_in": "r²SCAN", "starting_structure": "a guess, made by putting other elements into a known structure and scaling its cell"}, "ground_state": {"method": "r²SCAN", "program": "dft", "energy_above_hull_meV_per_atom": 99, "magnetic_order": "none"}, "notes_on_the_results": {"notes": ["By Löwdin's projections, O1's p orbital along the axis of Vzz holds 1.66 electrons, and the two across it 1.68 each on average; O2's p orbital along the axis of Vzz holds 1.64 electrons, and the two across it 1.67 each on average; O3's p orbital along the axis of Vzz holds 1.68 electrons, and the two across it 1.68 each on average. These counts move charge from anions to cations, so they compare only between sites with like neighbours, and to about 0.03 electron. In our tests an imbalance of under 0.2 electron followed the gradient poorly.", "Where the asymmetry is near 1, Vzz's sign and axis say little."]}, "run_times": {"this_property": ["r²SCAN single point with electric field gradients (14 atoms, 160 k-points): 22 s on 4 vCPUs (AMD EPYC).", "r²SCAN single point (14 atoms, 160 k-points): 22 s on 4 vCPUs (AMD EPYC).", "Together these used 2.9 vCPU-minutes."]}}